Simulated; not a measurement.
{"fragment": "N", "formula": "N", "face": "Al₃Ta(110)", "about": "Part of a network of reactions for the thermal atomic layer deposition of Al3Ta on itself. The slab was cut from the crystal at rev-vdW-DF2's lattice (a = 3.846, c = 8.550 Å), and is 8.1 Å thick, with its lowest 57% of atoms held and Al outermost. In rev-vdW-DF2 it had the lowest surface energy of 23 endings of 9 low-index faces that aren't polar, each in its smallest cell, at chemical potentials midway between those of the film's equilibria with its two neighbouring solids. In rev-vdW-DF2's tests of this slab with Cl, CO and an adatom, a finer k-mesh than the energies' moved an energy of adsorption by up to 0.01 eV (0.7%), a wider cell (where the site was the same) by 0.01 eV (0.6%), and more held layers by 0.04 eV (2.3%), where the percentages are of those energies' mean size.", "method": "Plane-wave PAW DFT. rev-vdW-DF2 made the structures and vibrations, from starts that learned potentials proposed, and r²SCAN+rVV10, optB88-vdW and RPBE are single points on those structures. optB88-vdW is close kin to rev-vdW-DF2, so their agreement shows little, and RPBE has no dispersion, so it binds large fragments too weakly. A star marks what is adsorbed. Each fragment is alone in its cell on a clean face, where a film that grows is crowded and rough. Energies are electronic, with no zero-point energy unless they say so. The slab is Al66Ta18, with its lowest 48 atoms held, in a cell of 1.40 nm² by 22.5 Å, with a dipole correction. Its k-mesh is 2×2 shifted for structures and 3×3 for energies, which are extrapolated from a Gaussian smearing of 0.2 eV. Each energy had a search for lower electronic states. rev-vdW-DF2's also tested for a magnet, and the other methods have spin only where it found one. Free molecules and solids were relaxed in rev-vdW-DF2 too, in cells and meshes of their own, and each method has one cutoff for them and the slab. Atoms count as bonded within 1.22 times the sum of their covalent radii plus 0.1 Å, and hollows of different stacking aren't told apart. Wavenumbers are with the slab held still, so by the reduced mass the stretch of a bond to one of its atoms is too low, by up to about half where that atom is much the lighter.", "search": "The learned potential PET-MAD relaxed 32 starts, which were made by docking it at random sites. Another learned potential relaxed 48 more starts. DFT relaxed 2 of the proposed structures.", "known_errors": ["Against 9 binding energies of H, O and small molecules on Ru, Rh and Ir, derived from measurements, the mean absolute error was 0.33 eV (29% of the mean size) in rev-vdW-DF2, 0.49 (43%) in r²SCAN+rVV10, 0.33 (29%) in optB88-vdW and 0.29 (25%) in RPBE. In rev-vdW-DF2, all of them were too strong. RPBE's error is mostly that of NH₃ and two alkanes, which it binds too weakly or not at all. In rev-vdW-DF2, 7 differences between them of over 0.2 eV (0.61 on average) were 25% off, and 100% had the right sign. So rev-vdW-DF2 missed our pass mark (0.2 eV and 25%, with differences under 50% off and 85% right in sign). Trends between faces are barely tested. No measured case had a halogen, a precursor or a large ligand, or was on Mo or a compound.", "A random 75 early fragments were searched again, about three times as hard and from another seed. In rev-vdW-DF2 that found a state over 0.1 eV lower (3% of a mean formation energy) in 6 of them, by at most 0.8 eV. The larger ones among them had had about 50 to 65 starts on PET-MAD, where later ones have 112."], "formation_energy_eV": {"reaction": "NH3(g) → N* + 1.5 H2(g)", "rev-vdW-DF2": -0.01, "r²SCAN+rVV10": 0.14, "optB88-vdW": -0.17, "RPBE": 0.42, "range": "0.59 eV, 319% of their mean size (0.31 eV without RPBE)", "signs": "differ"}, "in_rev-vdW-DF2": {"bonded": "N to 2 Al and 1 Ta", "bonds_to_the_slab_Å": {"N1–Al(s)": [1.83, 1.83], "N1–Ta(s)": [2.06]}, "bader_charge_e": -2.0, "work_function_eV": {"clean": 4.01, "with_it": 4.12}, "d_band_centre_of_the_bonded_atoms_when_clean_eV": 0.47, "largest_move_of_a_slab_atom_Å": 0.22, "wavenumbers_cm-1": "418 457 661", "poses_and_their_eV_above_it_on_the_structures_mesh": [["N to 2 Al and 1 Ta", 0.0], ["N to 3 Al and 1 Ta", 0.23]], "structure_Å": "N1 0.00 0.00 0.56; Ta(s) 0.00 -1.21 -1.10; Al(s) -1.52 0.90 0.11; Al(s) 1.53 0.90 0.11"}, "run_times": ["a search for a fragment's poses with the learned potential PET-MAD (85 atoms): 58 s on 16 vCPUs (AMD EPYC).", "relaxations with a learned potential, and not DFT (85 atoms): 4 s on one shared H100.", "rev-vdW-DF2 relaxation of a slab, 3 runs (84 to 85 atoms): 35 to 261 s each on 16 vCPUs (AMD EPYC, Intel Xeon).", "rev-vdW-DF2 single point on a slab, with a search for lower electronic states, 3 runs (84 to 85 atoms): 15 to 180 s each on 16 vCPUs (AMD EPYC).", "r²SCAN+rVV10 single point on a slab, with a search for lower electronic states, 2 runs (84 to 85 atoms): 89 to 313 s each on 16 vCPUs (AMD EPYC, Intel Xeon).", "optB88-vdW single point on a slab, with a search for lower electronic states, 2 runs (84 to 85 atoms): 43 to 103 s each on 16 vCPUs (AMD EPYC, Intel Xeon).", "RPBE single point on a slab, with a search for lower electronic states, 2 runs (84 to 85 atoms): 25 to 102 s each on 16 vCPUs (AMD EPYC, Intel Xeon).", "rev-vdW-DF2 force constants of an adsorbate by finite differences in the DFT code (85 atoms): 69 s on 16 vCPUs (AMD EPYC)."]}